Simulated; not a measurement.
{"formula": "C4H6ClN3O4", "space_group": "P2_1/c", "property": "effective masses", "method": {"name": "r²SCAN+rVV10 without spin–orbit coupling or phonons, as the bare bands' conductivity masses, averaged over each edge's carriers at 300 K", "program": "The DFT code and BoltzTraP2 26.3.1"}, "notes": ["A carrier's mass is the harmonic mean over directions.", "The distance to the next band is the least at one k-point, among the states within 0.1 eV of the edge.", "Values are capped at 50 mₑ. A heavier mass is only rough, and the interpolation's noise can make it far too light.", "Coordinates of k are in the reciprocal axes of the conventional cell.", "The remaining notes are on the crystal's structure and ground state.", "In a crystal of molecules, the gap in r²SCAN+rVV10 was typically 35 to 45% narrower than by G₀W₀ in our tests."], "values": {"electron_mass_mₑ": 4.0, "electron_masses_by_direction_mₑ": {"along b": 1.9, "along a": 4.8, "normal to the ab plane": "over 50"}, "electron_density_of_states_mass_mₑ": 6.5, "effective_density_of_conduction_states_at_300_K_per_cm3": 4.1e+20, "conduction_bottom_at": "zone-boundary point k = (0, 0.5, 0.5)", "distance_to_the_next_conduction_band_eV": 0.0, "hole_mass_mₑ": 7.5, "hole_masses_by_direction_mₑ": {"along b": 4.4, "along a": 6.1, "normal to the ab plane": "over 50"}, "hole_density_of_states_mass_mₑ": 8.8, "effective_density_of_valence_states_at_300_K_per_cm3": 6.5e+20, "valence_top_at": "zone-boundary point k = (0.5, 0.5, 0)", "distance_to_the_next_valence_band_eV": 0.0}, "structure": {"cell": {"a": 5.293, "b": 8.834, "c": 15.558, "beta": 107.55}, "sites": [["C", "4e", 0.0535, 0.1591, 0.1033], ["C", "4e", 0.1212, 0.1708, 0.0254], ["C", "4e", 0.151, 0.7466, 0.889], ["C", "4e", 0.2021, 0.6393, 0.0274], ["H", "4e", 0.0439, 0.2257, 0.4023], ["H", "4e", 0.1518, 0.0809, 0.1561], ["H", "4e", 0.2157, 0.7513, 0.8292], ["H", "4e", 0.2742, 0.1048, 0.0103], ["H", "4e", 0.2797, 0.5354, 0.1503], ["H", "4e", 0.4692, 0.0233, 0.5802], ["O", "4e", 0.1925, 0.2656, 0.8126], ["O", "4e", 0.1872, 0.0168, 0.7554], ["O", "4e", 0.4363, 0.673, 0.7265], ["O", "4e", 0.4654, 0.0764, 0.9018], ["N", "4e", 0.0075, 0.7303, 0.0388], ["N", "4e", 0.2745, 0.6479, 0.9516], ["N", "4e", 0.317, 0.5394, 0.09], ["Cl", "4e", 0.3537, 0.1326, 0.8106]], "relaxed_in": "r²SCAN+rVV10", "starting_structure": "a measured one from the Crystallography Open Database"}, "ground_state": {"method": "r²SCAN+rVV10", "program": "dft", "energy_above_hull_meV_per_atom": 604, "magnetic_order": "none"}, "notes_on_the_results": {"notes": ["Electrons, whose edge lies at the zone-boundary point k = (0, 0.5, 0.5): 1.89 mₑ along b, 4.80 along a and 140 normal to the ab plane, with a harmonic mean of 4.03. Their density-of-states mass, with all bands and valleys, is 6.46 mₑ. Two bands meet at the edge, to within 5 meV.", "Holes, whose edge lies at the zone-boundary point k = (0.5, 0.5, 0): 4.37 mₑ along b, 6.07 along a and 160 normal to the ab plane, with a harmonic mean of 7.50. Their density-of-states mass, with all bands and valleys, is 8.77 mₑ. Two bands meet at the edge, to within 5 meV.", "The remaining notes are on the crystal's structure and ground state.", "Its volume ends 7% smaller than in the measured structure from which it began. The calculation leaves out thermal and zero-point expansion."], "on_the_method": {"known_error": "We have no test on crystals of molecules or on bands as narrow as its electrons' and holes', whose masses depend strongly on the functional, and whose real carriers often hop as small polarons."}}, "run_times": {"this_property": ["r²SCAN+rVV10 single point with band energies, 6 runs (72 atoms, 16 k-points): from 21 s (bands at 2 k-points) to 2.7 min (bands at 320 k-points) on 16 vCPUs (Intel Xeon), summing to 8.0 min.", "BoltzTraP2, band interpolation and Boltzmann transport (72 atoms, 8 bands, 243 irreducible k-points): 3 s on 4 vCPUs (Intel Xeon).", "Together these used 2.1 vCPU-hours."]}}